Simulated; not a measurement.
{"formula": "La2MnPt7P3", "space_group": "I-4m2", "property": "Bader charges", "method": {"name": "r²SCAN, with Bader's analysis of the density", "program": "our DFT code", "known_error": "In our tests on over 100 crystals, our DFT code's and VASP's mean charges of an element differed by 0.01 e in the median, and by about 0.3 e at most, in perchlorates, where our DFT code's match a calculation with all the electrons."}, "notes": ["Sites are numbered by element in the order of the structure's list, and are given only where an element's atoms differ by 0.05 e or more.", "A Bader charge is not an oxidation state: in a salt it's usually smaller, and in an alloy it also counts how the atoms share the space.", "Our own script averages the atoms' charges, and gives any maximum of the density on a bond between two like atoms of a non-metal or metalloid to those atoms.", "Electrons between the atoms, as in an electride, count as an atom's unless the density has a maximum there.", "The values leave out spin–orbit coupling.", "The remaining notes are on the crystal's structure and ground state.", "r²SCAN can give a metal moments that are too large, or that the real one lacks, and can choose the wrong order."], "caution": "The crystal's structure or ground state is in some doubt; see the notes after the results.", "values": {"mean_charges_e": {"La": 1.7, "Mn": 1.12, "Pt": -0.56, "P": -0.2}, "charges_of_unlike_sites_e": {"Pt1": -0.46, "Pt2": -0.79, "Pt3": -0.47, "Pt4": -0.47, "P1": -0.35, "P2": -0.12}, "mean_basin_volumes_Å3": {"La": 19.1, "Mn": 10.5, "Pt": 19.7, "P": 14.4}}, "structure": {"cell": {"a": 4.132, "c": 26.9}, "sites": [["La", "4e", 0, 0, 0.1643], ["Mn", "2a", 0, 0, 0], ["Pt", "2b", 0, 0, 0.5], ["Pt", "4e", 0, 0, 0.2928], ["Pt", "4f", 0, 0.5, 0.0709], ["Pt", "4f", 0, 0.5, 0.5721], ["P", "2c", 0, 0.5, 0.25], ["P", "4e", 0, 0, 0.3825]], "relaxed_in": "r²SCAN", "starting_structure": "a calculated one, made by putting other elements into a structure from the Materials Project or the Crystallography Open Database and relaxing it with the learned potential PET-OMat"}, "ground_state": {"method": "r²SCAN", "program": "our DFT code", "energy_above_hull_meV_per_atom": 0, "magnetic_order": "antiferromagnetic", "kind_of_order_is_decided_in_this_method": false}, "notes_on_the_results": {"notes": ["The remaining notes are on the crystal's structure and ground state.", "The magnetic order is undecided, since the lowest states are too close to rank with confidence."]}, "run_times": {"this_property": ["Our DFT code, r²SCAN single point with Bader charges (26 atoms, 196 k-points, spin-polarised): 3.8 min on 16 vCPUs (AMD EPYC)."]}}